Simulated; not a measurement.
{"material": "Pm-3m TiRu(100) on Fm-3m TaN(100)", "family": "joints between two conductors", "design": {"substrate": "TaN Fm-3m", "film": "TiRu", "fit": 1}, "method": "One abrupt interface between two stoichiometric slabs in vacuum, at 0 K, with the film strained to the substrate. Indices are on the axes of each space group's standard setting. Each crystal was relaxed beforehand in r²SCAN+rVV10 in VASP. The learned potential PET-MAD ranked its faces and endings, and with D3 chose the arrangement, and but for magnetic metals and some other magnets set the film's thinning and inner displacements and each slab's far face, which DFT holds as they are. r²SCAN+rVV10 in our DFT code (PAW, 480 eV, dipole correction) relaxed up to 6 Å on each side of the interface, and the same atoms of each slab alone, for up to three pairs of endings. The values are those of the pair with the highest work of separation less the cost of its two cuts, which is the potential's less what the bare slabs gain in DFT.", "check_against_measurements": {"summary": "The works were compared with published values for 30 pairs. The 6 pairs of solid elements, whose values rest on estimated surface energies, were 0.27 J/m² off (root mean square), but the 24 of a metal on a carbide, nitride or boride, mostly measured as liquid drops and then raised by 28% (the median by which the solid metals' calculated surface energies exceed their liquids' measured surface tensions), were 1.3 J/m² too high on average, and their differences hardly beat predicting none (1.15 against 1.26 J/m²). The work functions of 41 faces, nearly all of elements, were 0.31 eV off, and 0.11 eV too low on average. Works between other compounds, and the distance, are unchecked. About a fifth of the library was added after this comparison: most of its magnets, ordered alloys and semimetals, every crystal of over 24 atoms, and those with Pr, Nd or a noble gas.", "properties": {"work of separation": {"bar": "missed, with an error in a change of 1.18 J/m², against a bar of 0.45 and 1.44 for predicting no change", "least_change_taken_as_resolved": "1.45 J/m²"}, "contact potential": {"bar": "missed, with an error in a change of 0.41 eV, against a bar of 0.30 and 0.82 for predicting no change", "least_change_taken_as_resolved": "0.45 eV"}}}, "warnings": ["Nothing tests how far the two crystals would react in time, or whether this interface could be grown. Other faces, endings or oxygen contents can give very different values."], "substrate": {"formula": "TaN", "space_group": "Fm-3m", "lattice_lengths_A": [4.389, 4.389, 4.389], "face": "(100)", "cells_in_the_ending": 1, "outer_planes_before_relaxing": "TaN, TaN at 2.2 Å", "on_the_relaxed_bare_face": "each element's outermost atom lies at a depth of 0.0 Å for N and 0.4 Å for Ta", "bare_work_function_eV": 3.12}, "film": {"formula": "TiRu", "space_group": "Pm-3m", "lattice_lengths_A": [3.064, 3.064, 3.064], "face": "(100)", "cells_in_the_ending": 1, "outer_planes_before_relaxing": "Ti, Ru at 1.5 Å", "on_the_relaxed_bare_face": "each element's outermost atom lies at a depth of 0.0 Å for Ti and 1.4 Å for Ru", "note": "The lattice lengths are the unstrained crystal's, and the bare levels the strained film's.", "bare_work_function_eV": 3.99}, "fit": "1 cell of TiRu(100) on 1 of TaN(100), with [001] along [011], in 9.6 Å² and 20 atoms; the film is strained by +1.3% and +1.3% in the plane and −0.2% along its normal", "values": {"work_of_separation_J_per_m2": 5.05, "shortest_distance_across_A": 1.98, "contact_potential_eV": 0.86}, "standard_errors": {}, "definitions": {"work_of_separation_J_per_m2": "The energy to part the interface into two relaxed slabs, with the film still strained.", "shortest_distance_across_A": "The shortest distance between an atom of the substrate and one of the film.", "contact_potential_eV": "The film's work function less the substrate's, on the bare faces that join."}, "search": ["the learned potential PET-MAD, with D3's dispersion, relaxed 32 placings of 2 pairs of endings, and has a work of separation of 4.89 J/m² for this one", "TaN ends, before relaxing and in one cell of its face, in TaN, TaN at 2.2 Å", "TiRu ends, before relaxing and in one cell of its face, in Ti, Ru at 1.5 Å"], "other_endings": ["in the same DFT with TiRu ending in Ru, Ti at 1.5 Å, which ranks 0.65 J/m² behind: contact potential +0.93 eV and work of separation 4.37 J/m², with a bare work function of 4.06 eV for TiRu and Ru–N nearest across (its joined cell's furthest atom, of N, moved 0.33 Å)"], "bonding": "shortest distance across 1.98 Å (Ti–N, the film's atom first); contacts within 1.17 times their covalent radii and 0.7 Å of both atoms' shortest: Ti–N 10.4 per nm² at 1.98 Å, Ru–Ta 10.4 per nm² at 3.43 Å", "structure": {"cell_A": [[3.103, 0.0, 0.0], [0.0, 3.103, 0.0], [0.0, 0.0, 38.4]], "symbols": "Ta N Ta N Ta N Ta N Ta N Ta N Ru Ti Ru Ti Ru Ti Ru Ti", "substrate_atoms": 12, "positions_from_the_learned_potential_A": [[1.27, 1.45, 7.71], [2.83, 3.0, 7.35], [2.87, 3.02, 9.63], [1.31, 1.48, 9.88], [1.26, 1.46, 12.1], [2.8, 3.01, 11.89], [2.92, 3.06, 14.09], [1.37, 1.52, 14.38], [1.35, 1.5, 16.6], [2.91, 3.05, 16.32], [2.93, 3.1, 18.69], [1.38, 1.55, 18.68], [2.95, 0.01, 31.05], [1.4, 1.56, 29.85], [2.95, 0.01, 28.19], [1.4, 1.56, 26.74], [2.95, 0.01, 25.16], [1.4, 1.56, 23.7], [2.95, 0.01, 22.13], [1.39, 1.56, 20.68]], "relaxed_positions_A": [[1.27, 1.45, 7.71], [2.83, 3.0, 7.35], [2.87, 3.02, 9.63], [1.31, 1.48, 9.88], [1.26, 1.46, 12.1], [2.8, 3.01, 11.89], [3.17, 3.18, 14.05], [1.59, 1.62, 14.36], [1.48, 1.58, 16.51], [3.05, 3.13, 16.35], [3.22, 3.23, 18.62], [1.67, 1.68, 18.63], [3.23, 0.15, 30.96], [1.67, 1.7, 29.75], [3.23, 0.15, 28.1], [1.67, 1.7, 26.65], [3.23, 0.15, 25.07], [1.68, 1.7, 23.61], [3.24, 0.15, 22.05], [1.69, 1.7, 20.62]], "largest_force_eV_per_A": 0.077}, "run_times": ["structure search with the learned potential PET-MAD and D3 (20 atoms): 95 s on 16 vCPUs (AMD EPYC).", "r²SCAN+rVV10 relaxation of a slab in our DFT code, 5 runs (8 to 20 atoms): 14 to 105 s each on 16 vCPUs (AMD EPYC, Intel Xeon).", "r²SCAN+rVV10 single point of a slab in our DFT code, 5 runs (8 to 20 atoms): 9 to 31 s each on 16 vCPUs (AMD EPYC)."]}